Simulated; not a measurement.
{"formula": "TaMo2O6", "space_group": "P4_2nm", "property": "refractive index and optical absorption", "method": {"name": "r²SCAN+U by independent particles, moved to HSE06's gap, without excitons, local fields, phonons or spin–orbit coupling", "program": "dft", "known_error": "We have no test on magnets, and in our tests on 54 other crystals with direct gaps over 1.2 eV, it missed the refractive index measured below the gap by 3% on average."}, "notes": ["In a magnet one shift for all transitions is crude, and those within an ion's own shell, which colour many such crystals, are missing.", "Spin–orbit coupling, which is left out, may change the gap and this spectrum.", "The onsets share the error of HSE06's gap. In our one test on a magnet of a 4d or 5d metal HSE06's gap was about 2 eV wider than the measured one, and in 44 magnetic insulators of 3d metals it missed by 0.7 eV on average.", "The remaining notes are on the crystal's structure and ground state.", "The gap in r²SCAN+U may be too narrow, but a U on Mo or W can also open a gap in a crystal that is really a metal.", "r²SCAN+U can choose the wrong magnetic order, or give one to a crystal that really has none.", "With a U, an order of the d orbitals can distort a crystal far more than it really does."], "caution": "Some of these results are doubtful; see the notes after them.", "structure": {"cell": {"a": 4.763, "c": 9.396}, "sites": [["Ta", "2a", 0, 0, 0], ["Mo", "2a", 0, 0, 0.3331], ["Mo", "2a", 0, 0, 0.664], ["O", "4c", 0.1898, 0.1898, 0.1588], ["O", "4c", 0.2012, 0.2012, 0.8394], ["O", "4c", 0.2064, 0.2064, 0.4931]], "relaxed_in": "r²SCAN+U (U = 2.7 eV on Mo)", "starting_structure": "a calculated one from the Alexandria database"}, "values": {"refractive_index_at_long_wavelengths": 2.61, "electronic_permittivity": 6.82, "refractive_index_at_589_nm": 2.03, "refractive_index_at_589_nm_by_polarisation": {"across c": 1.8, "along c": 2.55}, "birefringence_at_long_wavelengths": 0.125, "birefringence_at_589_nm": 0.754, "abbe_number": null, "onset_of_direct_absorption_at_1_per_μm_eV": 1.31, "onset_above_band_gap_eV": 0.17, "onset_of_direct_absorption_at_10_per_μm_eV": 1.61, "direct_absorption_at_589_nm_per_μm": 31, "efficiency_of_an_ideal_solar_cell_0.5_μm_thick_by_direct_absorption_percent": 27.5}, "ground_state": {"method": "r²SCAN+U", "program": "dft", "energy_above_hull_meV_per_atom": 0, "magnetic_order": "antiferromagnetic"}, "notes_on_the_results": {"notes": ["Every transition is moved up by 0.24 eV, which makes the least direct gap 1.31 eV, as in HSE06. The band gap in HSE06 is 1.14 eV, and without phonons nothing is absorbed between the two.", "The transition across r²SCAN+U's least direct gap, at R, is weak: its Kane energy 2|p|²/m is 0.13 eV, as a mean over polarisations (0.19 across c and 0.00 along c). No transition at that point up to 3.0 eV higher has a mean Kane energy of 1 eV.", "The polarisations' onsets lie close together: their spread, from where one reaches 1 per μm to where all do, is 0.05 eV.", "Up to 8 eV, the mean ε₂, smoothed, has peaks of 4.1 at 2.0 eV, 1.2 at 2.6 eV, 4.4 at 4.0 eV and 5.4 at 6.3 eV.", "Light of 589 nm lies above the direct gap, so the index there is the real part of a complex one, which we haven't tested and which can change fast with the wavelength. The mean index doesn't rise from 656 nm to 486, where it is 2.63 and 2.51, so it has no Abbe number.", "Sunlight (AM1.5G) offers 42.7 mA/cm² above the band gap of 1.14 eV, of which a film 500 nm thick on a mirror, with no reflection at its front, absorbs 35.3. With only the radiative loss of a perfect absorber with that gap, a film's efficiency would be 27.5%.", "HSE06 can hold up moments and open a false gap in a compound of a 4d or 5d metal that is really a metal, as many ruthenates and molybdates are.", "The remaining notes are on the crystal's structure and ground state.", "The crystal's relaxation began in space group P4_2/mnm with 18 atoms in the primitive cell, and didn't keep that symmetry.", "A U works against bonds between atoms of Mo or W, and favours moments in their place: in our tests with r²SCAN, it removed the pairs of MoO₂'s measured structure, and took the real La₂Mo₂O₇ from 9 to 67 meV per atom above the hull. Here such atoms have moments and lie near enough to bond, so those moments, the structure and any gap may be false, and the crystal may seem more stable than it is."]}, "run_times": {"this_property": ["HSE06 single point with band energies, 2 runs (18 atoms, 75 k-points, spin-polarised): 3.8 min (bands at 4 k-points) and 4.2 min (bands at 5 k-points) on 16 vCPUs (AMD EPYC).", "PBEsol+U single point, 2 runs (18 atoms, 18 k-points, spin-polarised): 22 s each on 4 vCPUs (Intel Xeon).", "PBEsol+U search for the lowest filling of the orbitals (18 atoms, 18 k-points, spin-polarised, light settings): 1.7 min on 4 vCPUs (Intel Xeon).", "r²SCAN+U single point with independent-particle optics, 2 runs (18 atoms, 256 k-points, spin-polarised): 57 s (1 k-point for the optics, 53 empty bands) and 10 min (79 empty bands) on 16 vCPUs (AMD EPYC).", "Together these used 5.3 vCPU-hours."]}}